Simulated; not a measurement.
{"formula": "Hf7Zr3", "space_group": "Immm", "property": "Bader charges", "method": {"name": "r²SCAN, with Bader's analysis of the density", "program": "our DFT code", "known_error": "In our tests on over 100 crystals, our DFT code's and VASP's mean charges of an element differed by 0.01 e in the median, and by about 0.3 e at most, in perchlorates, where our DFT code's match a calculation with all the electrons."}, "notes": ["Sites are numbered by element in the order of the structure's list, and are given only where an element's atoms differ by 0.05 e or more.", "A Bader charge is not an oxidation state: in a salt it's usually smaller, and in an alloy it also counts how the atoms share the space.", "Our own script averages the atoms' charges, and gives any maximum of the density on a bond between two like atoms of a non-metal or metalloid to those atoms.", "Electrons between the atoms, as in an electride, count as an atom's unless the density has a maximum there.", "The values leave out spin–orbit coupling."], "structure": {"cell": {"a": 4.881, "b": 6.224, "c": 14.801}, "sites": [["Hf", "2a", 0, 0, 0], ["Hf", "4j", 0.5, 0, 0.2989], ["Hf", "8l", 0, 0.2505, 0.3957], ["Zr", "2d", 0.5, 0, 0.5], ["Zr", "4i", 0, 0, 0.2014]], "relaxed_in": "r²SCAN", "starting_structure": "a calculated one from the Alexandria database"}, "values": {"mean_charges_e": {"Hf": -0.06, "Zr": 0.13}, "charges_of_unlike_sites_e": {"Hf1": -0.02, "Hf2": -0.67, "Hf3": 0.24, "Zr1": 0.53, "Zr2": -0.07}, "mean_basin_volumes_Å3": {"Hf": 23.1, "Zr": 21.1}}, "ground_state": {"method": "r²SCAN", "program": "our DFT code", "energy_above_hull_meV_per_atom": 66, "magnetic_order": "none"}, "run_times": {"this_property": ["Our DFT code, r²SCAN single point with Bader charges (10 atoms, 384 k-points): 88 s on 4 vCPUs (Intel Xeon)."]}}